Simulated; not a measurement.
{"formula": "Ba3ZrRuO7", "space_group": "I4mm", "property": "surface energy and work function", "of": {"face": "(1 0 1)", "terminations": ["half a plane of Ba, with O at 0.40 Å, Ba at 0.78 Å and O at 1.28 Å beneath it as cut", "half a plane of Ba, with O at 0.37 Å, Ba at 0.71 Å and O at 1.22 Å beneath it as cut"]}, "method": {"name": "r²SCAN on a slab", "program": "dft", "known_error": "In our r²SCAN tests on four faces of Fe and Ni, work functions were 0.25 to 1.0 eV too low, and Fe's mean surface energy matched measurement; other magnets' are untested."}, "notes": ["The slab was started in the crystal's magnetic order, and no other was tried at the face.", "The surface stress is rough: in our test on one face of a metal, it went from 0.8 to 1.9 N/m with the mesh and the thickness.", "The moments are sizes, for each element's outermost atoms, however deep those lie. Each is within a sphere whose radius is about 0.4 of its atom's shortest bond, so a change in that bond at the face changes the value by that alone.", "The cut leaves half of one plane on each side, and a face that ends in a whole plane can have very different values.", "The cut breaks 26.5 Ba–O (2.76 to 2.99 Å), 2.2 Ru–O (2.06 Å) and 2.2 Zr–O (2.06 Å) bonds per nm², for the two new faces together.", "The slab's two sides differ, so its energy and stress are their means, and any pair of numbers is in the order of the terminations.", "The slab is bare and stoichiometric. A learned potential (PET-OMat) chose its cut and starting positions, from which r²SCAN relaxed it, with its middle held. A reconstruction may have been missed, and no other thickness was tried.", "The remaining notes are on the crystal's structure and ground state.", "Without a U, r²SCAN can turn an insulating oxide or halide with moments into a metal.", "r²SCAN can give a metal moments that are too large, or that the real one lacks, and can choose the wrong order."], "caution": "The crystal's structure or ground state is in some doubt; see the notes after the results.", "structure": {"cell": {"a": 4.124, "c": 21.536}, "sites": [["Ba", "2a", 0, 0, 0], ["Ba", "2a", 0, 0, 0.1763], ["Ba", "2a", 0, 0, 0.369], ["Zr", "2a", 0, 0, 0.7773], ["Ru", "2a", 0, 0, 0.5845], ["O", "2a", 0, 0, 0.4925], ["O", "2a", 0, 0, 0.6775], ["O", "2a", 0, 0, 0.8748], ["O", "4b", 0, 0.5, 0.0853], ["O", "4b", 0, 0.5, 0.2765]], "relaxed_in": "r²SCAN", "starting_structure": "a calculated one, made by putting other elements into a structure from the Materials Project or the Crystallography Open Database and relaxing it with the learned potential PET-OMat", "slab": {"atoms": 96, "thickness_A": 16.2, "surface_cell": {"a": 8.25, "b": 11.16, "gamma": 79.3}}}, "values": {"mean_surface_energy_J_per_m2": 0.97, "work_function_eV": [2.59, 1.98], "mean_tensile_surface_stress_averaged_over_directions_N_per_m": 1.7, "outer_atoms_move_out_from_slab_middle_A": [{"Ba": -0.22}, {"Ba": -0.27}], "moment_within_spheres_of_topmost_atoms_μB": [{"Ru": 1.71}, {"Ru": 1.06}], "their_moment_within_spheres_in_the_crystal_μB": [{"Ru": 1.11}, {"Ru": 1.11}]}, "ground_state": {"method": "r²SCAN", "program": "dft", "energy_above_hull_meV_per_atom": 22, "magnetic_order": "antiferromagnetic", "kind_of_order_is_decided_in_this_method": false}, "notes_on_the_results": {"notes": ["Another cut of this face gives 1.05 J/m², as the mean of its two sides.", "Another cut of this face gives 1.04 J/m², as the mean of its two sides.", "The remaining notes are on the crystal's structure and ground state.", "The magnetic order is undecided, since the lowest states are too close to rank with confidence.", "In its magnetic order, a distortion shifts atoms by up to 0.01 Å, which is averaged out in the structure that is given.", "The ground state leaves out spin–orbit coupling, which is strong on Ru, and can change or remove the moments, and with them the order and any gap."]}, "run_times": {"this_property": ["The learned potential PET-OMat, first guess at the structure, which DFT may not use (24 atoms): 12 s on 4 vCPUs (AMD EPYC).", "The learned potential PET-OMat, screening and relaxations of candidate slabs, 4 runs: from 79 s (at most 96 atoms, 1 face) to 5.1 min (at most 96 atoms, 8 faces) on 16 vCPUs, summing to 12 min.", "r²SCAN relaxation in a fixed cell, 6 runs (spin-polarised, cell with vacuum): from 63 s (24 atoms, 45 k-points, 5 steps) to 42 min (96 atoms, 20 k-points, 10 steps) on 16 vCPUs (Intel Xeon), summing to 1.9 h.", "r²SCAN single point, 11 runs (spin-polarised): from 2.8 min (24 atoms, 98 k-points, cell with vacuum) to 52 min (96 atoms, 35 k-points, cell with vacuum) on 16 vCPUs (Intel Xeon), summing to 2.3 h.", "Together these used 71 vCPU-hours.", "These runs were for 6 cuts of its faces together."]}}